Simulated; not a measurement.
{"formula": "RbFeCl3", "space_group": "C2/c", "property": "electric field gradients and quadrupole couplings", "method": {"name": "r²SCAN+U (U = 2.5 eV on Fe)", "program": "dft", "known_error": "In our tests on 74 crystals, none a known magnet or with a U, 83 quadrupole couplings lay typically 10% from the measured ones, but small ones can be far off, and in four salts with nearly degenerate d orbitals Fe's Mössbauer splittings were mostly 1.6 to 3 times too large."}, "notes": ["The gradients are for atoms at rest. Vzz is the tensor's principal value of largest size. A coupling is the size of eQVzz/h, for the isotope's tabulated quadrupole moment Q (Stone, IAEA, INDC(NDS)-0833, 2021). A site's number counts its element's sites in the structure's order.", "The gradients are those of the magnetic state, whose order, uneven filling of the orbitals or slight distortion can give a site a gradient or an asymmetry that the structure's symmetry forbids. Where it makes a site's atoms differ, the largest is given. An NQR line leaves out the hyperfine field of that order, which would split it.", "The remaining notes are on the crystal's structure and ground state.", "In our tests on five chlorides and bromides, the gap in r²SCAN with a U was up to 1.5 eV too narrow.", "r²SCAN+U can choose the wrong magnetic order, or give one to a crystal that really has none.", "With a U, an order of the d orbitals can distort a crystal far more than it really does."], "caution": "The crystal's structure or ground state is in some doubt; see the notes after the results.", "values": {"sites": {"Rb": {"Vzz_1e21_V_per_m2": 1.42, "asymmetry": 0.39, "isotope": "87Rb", "quadrupole_coupling_size_MHz": 4.58, "highest_NQR_line_MHz": 2.35}, "Fe": {"Vzz_1e21_V_per_m2": 18.8, "asymmetry": 0.27}, "Cl1": {"Vzz_1e21_V_per_m2": -5.68, "asymmetry": 0.4, "Vzz_axis": "at 88° to its shortest bond (to Fe)", "isotope": "35Cl", "quadrupole_coupling_size_MHz": 11.2, "highest_NQR_line_MHz": 5.76}, "Cl2": {"Vzz_1e21_V_per_m2": -5.79, "asymmetry": 0.47, "Vzz_axis": "at 88° to its shortest bond (to Fe)", "isotope": "35Cl", "quadrupole_coupling_size_MHz": 11.4, "highest_NQR_line_MHz": 5.92}}}, "structure": {"cell": {"a": 7.06, "b": 12.34, "c": 6.044, "beta": 92.22}, "sites": [["Rb", "4e", 0, 0.3307, 0.25], ["Fe", "4a", 0, 0, 0], ["Cl", "4e", 0, 0.838, 0.25], ["Cl", "8f", 0.2425, 0.0796, 0.2731]], "relaxed_in": "r²SCAN+U (U = 2.5 eV on Fe)", "starting_structure": "a calculated one from the Materials Cloud three-dimensional crystals database, as copied in the data set Massive Atomic Diversity"}, "ground_state": {"method": "r²SCAN+U", "program": "dft", "energy_above_hull_meV_per_atom": 0, "magnetic_order": "antiferromagnetic"}, "notes_on_the_results": {"notes": ["By Löwdin's projections, Cl1's p orbital along the axis of Vzz holds 1.95 electrons, and the two across it 1.87 each on average; Cl2's p orbital along the axis of Vzz holds 1.95 electrons, and the two across it 1.86 each on average. These counts move charge from anions to cations, so they compare only between sites with like neighbours, and to about 0.03 electron. In our tests an imbalance of under 0.2 electron followed the gradient poorly.", "The remaining notes are on the crystal's structure and ground state.", "The crystal's relaxation began in space group P6_3/mmc with 10 atoms in the primitive cell, and didn't keep that symmetry.", "The electrons with a U may settle in several states, and this is the lowest that a search found in this cell."]}, "run_times": {"this_property": ["r²SCAN+U single point with electric field gradients (20 atoms, 96 k-points, spin-polarised): 46 s on 16 vCPUs (AMD EPYC).", "r²SCAN+U single point (20 atoms, 96 k-points, spin-polarised): 55 s on 16 vCPUs (AMD EPYC).", "Together these used 27 vCPU-minutes."]}}